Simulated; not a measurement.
{"formula": "Bi4Te3Se3", "space_group": "Cm", "property": "refractive index and optical absorption", "method": {"name": "r²SCAN+rVV10 by independent particles, moved to HSE06's gap, without excitons, local fields, phonons or spin–orbit coupling", "program": "dft", "known_error": "In our test on PbTe, whose gap spin–orbit coupling nearly closes, this method falsely made it a solar cell of 28% efficiency."}, "notes": ["Local fields would lower the index and the absorption most for light polarised perpendicular to its layers. In our tests on four layered semiconductors, that index less the one within the layers was 0.2 to 0.6 too high, so a large birefringence may be half the real one, and a small one many times too small or of the wrong sign. If p, d or f levels of Bi and Te form a band edge, spin–orbit coupling mixes them, which can brighten a weak or forbidden transition, though not one that parity forbids.", "The onsets share the error of HSE06's gap. In our tests on 56 compounds of Tl, Pb or Bi, HSE06 without spin–orbit coupling missed the measured gap by 0.5 eV on average, and was usually too wide.", "The remaining notes are on the crystal's structure and ground state.", "The ground state's two gaps alone don't show whether spin–orbit coupling has inverted the bands.", "Without spin–orbit coupling, the gap in r²SCAN+rVV10 of a compound of Pb, Bi or Po can be far wider than the real one, as it is in PbTe and Bi₂Te₃.", "With spin–orbit coupling a gap in r²SCAN+rVV10 is usually too narrow, unless the bands are inverted, so it needn't be nearer the real one than the gap without."], "caution": "Some of these results are doubtful; see the notes after them.", "values": {"refractive_index_at_long_wavelengths": 4.45, "electronic_permittivity": 19.8, "refractive_index_at_589_nm": 6.4, "refractive_index_at_589_nm_by_polarisation": {"perpendicular to the bc plane": 5.73, "along b": 6.72, "along c": 6.73}, "birefringence_at_long_wavelengths": 0.263, "birefringence_at_589_nm": 1.004, "abbe_number": null, "onset_of_direct_absorption_at_1_per_μm_eV": 1.1, "onset_above_band_gap_eV": 0.44, "onset_of_direct_absorption_at_10_per_μm_eV": 1.62, "direct_absorption_at_589_nm_per_μm": 41, "efficiency_of_an_ideal_solar_cell_0.5_μm_thick_by_direct_absorption_percent": 16.4}, "structure": {"cell": {"a": 20.549, "b": 4.264, "c": 7.378, "beta": 96.98}, "sites": [["Bi", "2a", 0, 0, 0], ["Bi", "2a", 0.1828, 0, 0.3901], ["Bi", "2a", 0.4979, 0, 0.4997], ["Bi", "2a", 0.6821, 0, 0.8997], ["Te", "2a", 0.4124, 0, 0.8071], ["Te", "2a", 0.7687, 0, 0.5904], ["Te", "2a", 0.9117, 0, 0.3011], ["Se", "2a", 0.092, 0, 0.6976], ["Se", "2a", 0.2568, 0, 0.0873], ["Se", "2a", 0.5904, 0, 0.1982]], "relaxed_in": "r²SCAN+rVV10", "starting_structure": "a calculated one from the Alexandria database"}, "ground_state": {"method": "r²SCAN+rVV10", "program": "dft", "energy_above_hull_meV_per_atom": 1, "magnetic_order": "none"}, "notes_on_the_results": {"notes": ["Spin–orbit coupling takes much of HSE06's gap, so this spectrum, which lacks it, may be far from the real one.", "Every transition is moved up by 0.17 eV, which makes the least direct gap 0.66 eV, as in HSE06. That is also its band gap.", "The transition across r²SCAN+rVV10's least direct gap, at Γ, is weak: its Kane energy 2|p|²/m is 0.49 eV, as a mean over polarisations. The first transition at that point whose mean Kane energy is 1 eV or more lies 0.86 eV higher.", "Direct absorption that is under 1 per μm, but can still matter in a thick piece, begins at the least direct gap of 0.66 eV.", "The polarisations' onsets lie close together: their spread, from where one reaches 1 per μm to where all do, is 0.03 eV.", "Up to 8 eV, the mean ε₂, smoothed, has a peak of 45 at 2.7 eV.", "Light of 589 nm lies above the direct gap, so the index there is the real part of a complex one, which we haven't tested and which can change fast with the wavelength. The mean index doesn't rise from 656 nm to 486, where it is 6.09 and 5.70, so it has no Abbe number.", "Sunlight (AM1.5G) offers 61.1 mA/cm² above the band gap of 0.66 eV, of which a film 500 nm thick on a mirror, with no reflection at its front, absorbs 47.4. With only the radiative loss of a perfect absorber with that gap, a film's efficiency would be 16.4%.", "Spin–orbit coupling, which is left out, narrows the least direct gap by 0.45 eV, and may move the onsets by as much. A solar cell's efficiency could be far from this one.", "Spin–orbit coupling may invert these bands, which would make this spectrum's edge false."]}, "run_times": {"this_property": ["HSE06 single point with band energies (10 atoms, 64 k-points, bands at 5 k-points): 47 s on 16 vCPUs (AMD EPYC).", "r²SCAN+rVV10 single point with independent-particle optics, 2 runs (10 atoms, 135 k-points): 31 s (1 k-point for the optics, 14 empty bands) and 6.2 min (56 empty bands) on 16 vCPUs (AMD EPYC).", "Together these used 2.0 vCPU-hours."]}}